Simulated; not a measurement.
{"formula": "Sc2S3", "space_group": "Fddd", "property": "point defect", "of": {"defect": "Cl on S's site", "site": ["S", "16e", 0.3654, 0.125, 0.125]}, "method": {"name": "HSE06 supercell at one k-point, with the atoms held where r²SCAN left them after a search in PBEsol, and corrected for its size", "program": "VASP 6.6.1, with our DFT code for the band gap and the permittivities, and pydefect 0.10.1 for the correction", "known_error": "Twenty donors' levels were 0.13 eV from measured ones on average, but the eight deeper than 0.1 eV were 0.3 off and the worst 1.2."}, "notes": ["Charges from +1 to −1 were calculated, in a supercell of 60 atoms whose images lie 10.4 Å apart. There, at one mean-value k-point, away from Γ, VASP relaxed nine defect structures with PBEsol, and then, with r²SCAN, the best at each charge that the defect held. A relaxation stops, often at its first step in the second functional, once it is predicted to gain under 4 meV more in the first or 8 meV in the second, and that gain is counted. One that runs out of steps may have up to 50 meV left. The size correction (after Kumagai and Oba) uses a static permittivity of 19 to 20 by axis. Of two sites it is on the one that is lowest at a charge of +1, by 0.07 eV in PBEsol. Its other charges were started only there, and on another site its levels may differ.", "Only the nearest neighbours are listed, so longer bonds may be left out.", "A shallow level's depth isn't the hybrid's own, since the model takes its mass and permittivity from the study in r²SCAN.", "The remaining notes are on the crystal's structure and ground state.", "The gap in r²SCAN is typically 20 to 30% too narrow, by our tests."], "caution": "Some of these results are doubtful; see the notes after them.", "structure": {"origin_choice": 2, "cell": {"a": 7.414, "b": 10.418, "c": 22.121}, "sites": [["Sc", "16g", 0.125, 0.125, 0.0414], ["Sc", "16g", 0.125, 0.125, 0.3775], ["S", "16e", 0.3654, 0.125, 0.125], ["S", "32h", 0.1166, 0.3702, 0.2056]], "relaxed_in": "r²SCAN", "starting_structure": "a calculated one from the Materials Project"}, "values": {"host_band_gap_eV": 1.99, "stable_charges": [1, 0], "further_charges_may_be_stable": true, "transition_levels": [{"charges": "+1/0", "above_valence_band_eV": 1.97, "below_conduction_band_eV": 0.02, "kind": "shallow donor"}]}, "ground_state": {"method": "r²SCAN", "program": "our DFT code", "energy_above_hull_meV_per_atom": 0, "magnetic_order": "none"}, "notes_on_the_results": {"notes": ["VASP then ran HSE06 on two of the defect's structures and on the perfect cell, with the atoms held. Those are the states that were stable in r²SCAN or might become so, and the hybrid hasn't tested any other charge. The valence-band top is the perfect cell's highest level, moved by r²SCAN's step from its k-point to the true top, and the gap of 2.0 eV is HSE06's by our DFT code.", "As the Fermi level rises through the gap, the defect's charge goes from +1 to 0. (+1/0) is shallow: no deeper state of its electron was found, and a hydrogen-like model with a calculated band mass of 0.57 free-electron masses binds it by roughly 0.02 eV. No negative state was found to be stable in the gap.", "Counting from the valence-band top, the study from r²SCAN's energies, in the same gap, has (+1/0) shallow, about 0.02 eV from the conduction-band bottom by a hydrogen-like model.", "At a charge of +1, it has 4 Sc at 2.72 Å, where S had 4 Sc at 2.57 to 2.61 Å.", "In HSE06 some of the charge is in a band at a charge of 0, so that state is left out.", "At a charge of −1 the extra electrons spread widely from each of the search's usual starting structures that settled in PBEsol, whose conduction band lies too low. So four distorted starting structures were relaxed again at a k-point where that band lies 0.24 eV higher. None gave a settled structure with those electrons localised in the gap. A DX centre isn't ruled out.", "These further numbers aren't settled. A state at a charge of 0 isn't counted, since some of the charge is in a band. If it is counted, then by HSE06's own states, at +1 and 0, (+1/0) lies 0.14 eV inside the conduction band. The energy of so spread an electron depends on the cell. At its one k-point, the perfect crystal's lowest empty level lies 0.34 eV above the conduction-band bottom, and the electron gains up to 0.10 eV by exchange with itself."]}, "run_times": {"this_property": ["Our DFT code, r²SCAN single point (20 atoms, 24 k-points): 10 s on 4 vCPUs (AMD EPYC).", "Our DFT code, HSE06 single point (20 atoms, 48 k-points): 1.7 min on 32 vCPUs (AMD EPYC).", "Our DFT code, r²SCAN single point with band energies (20 atoms, 63 k-points, bands at 4 k-points): 13 s on 4 vCPUs (AMD EPYC).", "Our DFT code, r²SCAN DFPT Γ-point phonons, permittivity and Born charges with their ground state (20 atoms, 48 k-points, further k-points of its own for the field's response): 70 s on 16 vCPUs (AMD EPYC).", "pydefect, finite-size charge corrections, 9 runs: 2 to 3 s each on 4 vCPUs (AMD EPYC), summing to 22 s.", "Its runs, timed or not, include those on the perfect crystal, and the semilocal search for the defect's structures."]}}